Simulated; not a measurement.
{"formula": "Ge3Ir2S3", "space_group": "R-3", "property": "Bader charges", "method": {"name": "r²SCAN, with Bader's analysis of the density", "program": "our DFT code", "known_error": "In our tests on over 100 crystals, our DFT code's and VASP's mean charges of an element differed by 0.01 e in the median, and by about 0.3 e at most, in perchlorates, where our DFT code's match a calculation with all the electrons."}, "notes": ["A Bader charge is not an oxidation state: in a salt it's usually smaller, and in an alloy it also counts how the atoms share the space.", "Our own script averages the atoms' charges, and gives any maximum of the density on a bond between two like atoms of a non-metal or metalloid to those atoms.", "The values leave out spin–orbit coupling.", "The remaining notes are on the crystal's structure and ground state.", "The gap in r²SCAN is typically 20 to 30% too narrow, by our tests."], "values": {"mean_charges_e": {"Ge": 0.82, "Ir": -0.22, "S": -0.67}, "mean_basin_volumes_Å3": {"Ge": 15.3, "Ir": 19.2, "S": 19.8}}, "structure": {"cell": {"a": 11.768, "c": 14.482}, "sites": [["Ge", "18f", 0.0168, 0.1781, 0.3399], ["Ge", "18f", 0.0588, 0.6, 0.6027], ["Ir", "6c", 0, 0, 0.2482], ["Ir", "18f", 0.0004, 0.4987, 0.7528], ["S", "18f", 0.0251, 0.1881, 0.8348], ["S", "18f", 0.0508, 0.596, 0.0958]], "relaxed_in": "r²SCAN", "starting_structure": "a calculated one from the Open Quantum Materials Database"}, "ground_state": {"method": "r²SCAN", "program": "our DFT code", "energy_above_hull_meV_per_atom": 0, "magnetic_order": "none"}, "run_times": {"this_property": ["Our DFT code, r²SCAN single point with Bader charges (32 atoms, 81 k-points): 18 s on 16 vCPUs (AMD EPYC)."]}}